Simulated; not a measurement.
{"formula": "TiRhPdCu", "space_group": "Pmmm", "property": "optical response and colour of a metal", "method": {"name": "r²SCAN", "program": "dft", "known_error": "In our tests on 21 metals, its reflectance near 633 nm missed the measured one by 4 percentage points in the median, but by 19 to 28 in copper, TiN and AuAl₂, and in an earlier test by 38 in VN."}, "notes": ["The spectrum is that of independent particles, without local fields or spin–orbit coupling. The free electrons' damping isn't calculated, but taken as 0.1 eV. The transitions between bands are smeared by 0.1 eV, and their lifetimes, which would smooth peaks and dips, are left out.", "A reflectance is a flat surface's at normal incidence, and the colour is that of its mirror reflection in daylight. They and ε are means over polarisations. The film is free-standing and has that mean ε, and the sunlight is AM1.5G. The sphere is far smaller than the wavelength, and a value for a range is a mean over photon energy.", "r²SCAN puts the filled d bands of Cu too high, so any transitions from them begin too low, in a true metal by some tenths of an eV.", "The lowest plasmon is taken as the first energy at which ε₁ rises through zero with an ε₂ under 2, or under 5 if that zero is sharp. The strongest peak of energy loss can lie far higher. Over 8 eV ε₁ often grazes zero, so the plasmon can be many eV wide, and another zero could have counted. Its energy hasn't been tested against measurement."], "structure": {"cell": {"a": 3.496, "b": 3.842, "c": 4.078}, "sites": [["Ti", "1a", 0, 0, 0], ["Rh", "1f", 0.5, 0.5, 0], ["Pd", "1d", 0.5, 0, 0.5], ["Cu", "1g", 0, 0.5, 0.5]], "relaxed_in": "r²SCAN", "starting_structure": "a calculated one from the Alexandria database"}, "values": {"unscreened_plasma_energy_of_free_electrons_eV": 2.76, "least_unscreened_plasma_energy_over_polarisations_eV": 2.46, "polarisation_of_plasmon_and_onset": "along c", "lowest_plasmon_eV": 8.89, "interband_onset_eV": null, "reflectance_percent": {"450 nm": 68, "550 nm": 68, "633 nm": 67, "650 nm": 66}, "permittivity_at_633_nm": {"ε1": 17, "ε2": 59}, "interband_ε2": {"0.5 eV": 13, "0.75 eV": 16, "1 eV": 22, "1.25 eV": 34, "1.5 eV": 40, "2 eV": 60, "3 eV": 21, "5 eV": 6.8}, "colour_CIELAB": {"L*": 86, "a*": -2, "b*": 1, "C*": 2}, "sunlight_absorbed_by_an_opaque_piece_percent": 38, "daylight_through_a_10_nm_film_percent": 7, "width_of_hyperbolic_range_eV": 0.0, "absorption_of_a_small_sphere_in_water_um2_per_um3": {"400 to 700 nm": 7.7, "700 to 1350 nm": 1.8}, "mean_interband_ε2_from_800_to_2500_nm": 25}, "ground_state": {"method": "r²SCAN", "program": "dft", "energy_above_hull_meV_per_atom": 1, "magnetic_order": "none"}, "notes_on_the_results": {"notes": ["The free electrons' plasma energy is 2.76 eV (2.5 along a, 2.7 along b and 3.1 along c). The plasmon is given for light polarised along c, where the crystal conducts best. That polarisation's ε₁ first rises through zero at 0.46 eV, but with an ε₂ of 25 that is too damped to count as a plasmon. The lowest zero that is sharp, or has little loss, is the plasmon at 8.89 eV.", "Up to 8 eV, the mean ε₂ of the transitions between bands has a local peak of 60 at 2.0 eV. For light polarised along c, the ε₂ of the transitions between bands is already over 1 at 0.3 eV, the lowest energy that is looked at, so no onset is given. A clear window, in which it stays under 1 just above the plasmon, is looked for only where the plasmon lies under 5 eV.", "The absorption of a small sphere of it in water has no strong, clear peak between 0.5 and 5 eV, but rises to 78 μm² per μm³ by 5 eV. The sphere's plasmon needs ε₁ near −3.5 and a small ε₂.", "From 2.05 eV to 2.26 eV, ε₁ is negative for one polarisation and positive for another, and that is the widest of several such stretches. But to count as hyperbolic it has to be larger in size than ε₂ in both, and no such range is 0.05 eV wide. Within that stretch it comes nearest at 2.10 eV, where ε is 6.0 + 67i along a, 3.7 + 51i along b and −4.9 + 49i along c."]}, "run_times": {"this_property": ["r²SCAN single point with independent-particle optics (4 atoms, 1,080 k-points, 540-point k-mesh for the optics, 69 bands, k·p interpolation between the k-points): 55 s on 4 vCPUs (AMD EPYC)."]}}